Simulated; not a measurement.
{"formula": "AgMgSe2", "space_group": "P4/mmm", "property": "optical response and colour of a metal", "method": {"name": "r²SCAN", "program": "dft", "known_error": "In our tests on 21 metals, its reflectance near 633 nm missed the measured one by 4 percentage points in the median, but by 19 to 28 in copper, TiN and AuAl₂, and in an earlier test by 38 in VN."}, "notes": ["The spectrum is that of independent particles, without local fields or spin–orbit coupling. The free electrons' damping isn't calculated, but taken as 0.1 eV. The transitions between bands are smeared by 0.1 eV, and their lifetimes, which would smooth peaks and dips, are left out.", "A reflectance is a flat surface's at normal incidence, and the colour is that of its mirror reflection in daylight. They and ε are means over polarisations. The film is free-standing and has that mean ε, and the sunlight is AM1.5G. The sphere is far smaller than the wavelength, and a value for a range is a mean over photon energy. The dip is the lowest clear local minimum from 390 to 750 nm, and its place is only rough.", "r²SCAN puts the filled d bands of Ag too high, so any transitions from them begin too low, in a true metal by some tenths of an eV.", "The lowest plasmon is taken as the first energy at which ε₁ rises through zero with an ε₂ under 2, or under 5 if that zero is sharp. The strongest peak of energy loss can lie far higher."], "structure": {"cell": {"a": 3.878, "c": 5.463}, "sites": [["Ag", "1a", 0, 0, 0], ["Mg", "1d", 0.5, 0.5, 0.5], ["Se", "1b", 0, 0, 0.5], ["Se", "1c", 0.5, 0.5, 0]], "relaxed_in": "r²SCAN", "starting_structure": "a calculated one from the Alexandria database"}, "values": {"unscreened_plasma_energy_of_free_electrons_eV": 4.83, "polarisation_of_plasmon_and_onset": "none, as they are those of the mean ε", "lowest_plasmon_eV": 2.45, "interband_onset_eV": null, "width_of_clear_window_above_plasmon_eV": 0.0, "reflectance_percent": {"450 nm": 5, "550 nm": 43, "633 nm": 40, "650 nm": 38}, "permittivity_at_633_nm": {"ε1": -1.3, "ε2": 5.1}, "dip_in_reflectance": {"wavelength_nm": 460, "reflectance_percent": 5}, "interband_ε2": {"0.5 eV": 25, "0.75 eV": 10, "1 eV": 4.1, "1.25 eV": 1.8, "1.5 eV": 1.4, "2 eV": 4.6, "3 eV": 0.23, "5 eV": 8.3}, "plasmonic_quality_−ε1/ε2_at_633_nm": 0.26, "colour_CIELAB": {"L*": 67, "a*": -3, "b*": 61, "C*": 62}, "sunlight_absorbed_by_an_opaque_piece_percent": 47, "daylight_through_a_10_nm_film_percent": 75, "width_of_hyperbolic_range_eV": 0.0, "absorption_of_a_small_sphere_in_water_um2_per_um3": {"400 to 700 nm": 24, "700 to 1350 nm": 23}, "mean_interband_ε2_from_800_to_2500_nm": 6.9}, "ground_state": {"method": "r²SCAN", "program": "dft", "energy_above_hull_meV_per_atom": 31, "magnetic_order": "none"}, "notes_on_the_results": {"notes": ["The free electrons' plasma energy is 4.83 eV (4.9 across c and 4.8 along c). With the transitions between bands, the lowest plasmon lies at 2.45 eV, where the mean ε₁ rises through zero and ε₂, with the free electrons' part, is 1.2. By axis, the lowest plasmons are: 2.38 eV across c and 2.59 eV (a zero at 1.69 eV is too damped) along c.", "Up to 8 eV, the mean ε₂ of the transitions between bands has local peaks of 25 at 0.5 eV, 4.9 at 1.9 eV and 9.9 at 4.6 eV. It is already over 1 at 0.3 eV, the lowest energy that is looked at, so no onset is given. But it falls under 1 higher up. Counting only energies below 5 eV, it stays there longest from 2.47 eV, and that stretch ends at 3.57 eV. It is over 1 at the plasmon, so no clear window, in which it would stay under 1, opens there.", "At 633 nm, by axis, ε is −2.1 + 4.5i across c and 0.19 + 6.4i along c. Depending on the polarisation, it reflects 43% across c and 34% along c, a contrast of 9 points.", "Between 0.5 and 5 eV, a small sphere of it in water absorbs with its most prominent peak at 1.56 eV, where its cross-section for each volume is 67 μm² per μm³ and ε is −3.9 + 2.0i for the polarisation that absorbs most. The sphere's plasmon needs ε₁ near −3.5 and a small ε₂.", "From 1.69 eV to 1.98 eV, ε₁ is negative for one polarisation and positive for another, and that is the widest of several such stretches. But to count as hyperbolic it has to be larger in size than ε₂ in both, and no such range is 0.05 eV wide. Within that stretch it comes nearest at 1.81 eV, where ε is −1.2 + 4.5i across c and 0.70 + 5.2i along c."]}, "run_times": {"this_property": ["r²SCAN single point with independent-particle optics (4 atoms, 720 k-points, 180-point k-mesh for the optics, 56 bands, k·p interpolation between the k-points): 28 s on 4 vCPUs (AMD EPYC)."]}}